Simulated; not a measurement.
{"material": "amorphous La₅₉Lu₃₁Hf₁₀ oxide", "family": "amorphous high-κ oxides", "design": {"base": "La", "second": "Lu", "second_percent": 31, "third": "Hf", "third_percent": 10, "fourth": null, "fourth_percent": 0, "nitrogen": 0}, "nominal_atomic_percent": {"Hf": 3.92, "La": 23.14, "Lu": 12.16, "O": 60.78}, "method": "One cell of this glass, which learned potentials quenched from the melt and DFT then relaxed. One cell's values scatter about the glass's. Springs kept the hot anions from pairing. So fast a quench leaves more disorder than a real glass has, and the composition may really crystallise or unmix. VASP then calculated the cells in r²SCAN+rVV10 at one k-point, without spin. A cell counts as relaxed if no force is over 0.15 eV/Å. A learned potential proposes how the ions follow a strain or a field, and directions in which it slides are pinned. That can leave one cell's modulus a fifth too high. The moduli are Voigt's averages, an upper bound. Neighbours are counted within 1.32 times the cation's usual distance to its three nearest anions, and their means are over the cations. The mean bond length averages each kind of bond's median. The formation energy is from the elements' crystals and molecules, whose runs had their own cutoff and k-meshes, with no correction. The electrons' responses are plain r²SCAN's. The spectrum is of independent electrons on a finer mesh, with the empty bands raised by HSE06's shift. Tauc's line is fitted where α is 30,000 to 200,000 per cm, and no gap is given where it ends well below the cells' lowest transitions. The index is at 633 nm, from ε∞ in a finite field, with that spectrum's dispersion.", "check_against_measurements": {"summary": "Against measurements on dense films and bulk glasses of oxides and oxynitrides, this method's mean error, and its root-mean-square error in a change, were: density 1% low and 5% (45 cases); Young's modulus 18% low and 21% (29 cases); index 1% high and 3% (34 cases); dielectric constant κ 3% low and 37% (76 cases); Tauc gap 13% low and 23% (31 cases, and 1 with no value). Over amorphous materials of all sorts, they were 1% high and 2% for 50 bond lengths, and 1% high and 13% for 53 coordination numbers. No formation energy or thermal conductivity was compared.", "properties": {"density": {"bar": "met", "least_change_taken_as_resolved": "12%"}, "Young's modulus": {"bar": "missed, with an error in a change of 21% (23% among films), against a bar of 11% and 64% for predicting no change", "least_change_taken_as_resolved": "26%"}, "refractive index": {"bar": "missed, with an error in a change of 4.1% among films, against a bar of 3.5% and 19% for predicting no change", "least_change_taken_as_resolved": "7%"}, "dielectric constant κ": {"bar": "missed, with an error in a change of 37% (45% among films), against a bar of 15% and 90% for predicting no change", "least_change_taken_as_resolved": "57%"}, "Tauc gap": {"bar": "missed, with an error in a change of 23%, against a bar of 9% and 39% for predicting no change", "least_change_taken_as_resolved": "26%"}, "mean bond length": {"bar": "missed, with an error in a change of 2.7% among films, against a bar of 2% and 22% for predicting no change", "least_change_taken_as_resolved": "4%"}, "mean coordination number": {"bar": "missed, with an error in a change of 13% (15% among films), against a bar of 10% and 69% for predicting no change", "least_change_taken_as_resolved": "17%"}}}, "known_limit": "In the comparison with measurements, five of nine films with much La or Zr had a calculated κ of 1.6 to 1.8 times the measured one, though two of LaLuO₃ had a third too little. So a rise in κ that comes from adding either may not be real.", "atoms_in_the_cell": {"Hf": 4, "La": 24, "Lu": 12, "O": 62}, "density_g_per_cm3": 7.115, "youngs_modulus_gpa": 85.909, "mean_coordination": 6.0, "mean_bond_length_angstrom": 2.34, "formation_energy_ev_per_atom": -3.693, "bulk_modulus_gpa": 86.986, "shear_modulus_gpa": 32.166, "failures": [], "structure_from_the_learned_potential": {"cubic_cell_side_angstrom": 11.863, "positions_angstrom": {"Hf": [[6.995, 4.67, 4.872], [2.646, 7.538, 7.36], [4.175, 5.863, 10.318], [6.164, 6.122, 1.28]], "La": [[3.16, 9.032, 0.813], [3.734, 4.238, 6.23], [7.59, 8.839, 2.948], [10.189, 4.497, 6.576], [5.986, 7.788, 6.204], [0.14, 9.961, 7.641], [1.882, 4.519, 0.716], [10.174, 1.671, 9.28], [1.083, 1.603, 6.746], [2.819, 10.137, 4.851], [4.113, 10.927, 8.167], [9.882, 5.839, 11.363], [6.558, 8.755, 10.351], [1.259, 0.421, 10.835], [9.666, 6.133, 3.12], [5.124, 2.932, 2.496], [0.42, 3.77, 3.859], [2.255, 0.931, 2.628], [11.635, 9.968, 2.123], [6.997, 5.102, 8.384], [10.581, 2.406, 0.75], [10.019, 9.929, 11.077], [7.128, 2.96, 11.506], [8.2, 10.661, 6.983]], "Lu": [[8.995, 2.049, 4.337], [4.563, 0.361, 11.827], [8.055, 11.815, 1.31], [0.925, 7.217, 4.326], [7.429, 0.062, 9.869], [9.413, 7.741, 8.428], [3.726, 6.367, 3.311], [6.09, 11.671, 4.477], [1.066, 7.62, 10.244], [6.716, 1.897, 6.743], [1.012, 4.224, 9.277], [4.166, 2.677, 9.414]], "O": [[2.457, 3.076, 7.979], [5.788, 6.703, 11.283], [6.816, 9.696, 5.142], [3.546, 2.154, 0.945], [3.077, 6.446, 5.547], [4.059, 8.986, 6.712], [1.503, 6.197, 8.38], [0.148, 0.311, 8.67], [1.047, 11.118, 3.687], [11.453, 3.217, 7.992], [5.05, 4.769, 4.067], [8.089, 1.362, 8.249], [5.413, 0.198, 6.552], [9.24, 1.419, 2.398], [11.282, 11.823, 0.289], [2.559, 8.31, 3.19], [7.911, 3.826, 6.608], [9.428, 5.666, 8.451], [4.072, 0.039, 3.77], [6.256, 1.295, 1.139], [7.675, 10.474, 11.432], [6.831, 4.256, 1.616], [5.27, 3.146, 7.658], [6.437, 10.417, 8.675], [2.639, 11.34, 0.826], [0.343, 2.592, 10.744], [0.819, 2.689, 1.879], [2.113, 8.949, 8.764], [7.27, 7.603, 8.08], [8.064, 6.86, 1.398], [11.177, 7.963, 3.202], [5.8, 1.392, 10.282], [4.319, 6.573, 8.483], [9.339, 10.019, 1.775], [9.893, 9.141, 6.87], [0.302, 5.648, 10.894], [8.036, 0.492, 5.417], [1.28, 8.458, 6.082], [9.227, 3.781, 10.854], [11.41, 5.673, 4.954], [2.923, 4.263, 10.421], [8.704, 1.167, 11.305], [8.944, 4.207, 4.23], [5.408, 7.564, 2.449], [11.202, 8.55, 9.374], [6.61, 2.55, 4.512], [10.939, 2.383, 5.293], [7.557, 6.599, 4.441], [2.907, 7.051, 11.314], [8.809, 7.908, 10.487], [4.723, 10.071, 11.287], [5.936, 5.483, 6.416], [9.379, 11.032, 9.159], [6.725, 10.828, 2.63], [3.359, 0.685, 9.875], [4.198, 5.222, 1.427], [10.668, 4.765, 1.542], [5.578, 4.289, 10.165], [2.133, 11.352, 6.742], [2.247, 2.799, 4.911], [1.763, 5.547, 2.974], [0.793, 8.987, 0.11]]}}, "structure_relaxed_by_dft": {"cubic_cell_side_angstrom": 11.855, "positions_angstrom": {"Hf": [[6.973, 4.659, 4.845], [2.675, 7.547, 7.369], [4.191, 5.856, 10.334], [6.166, 6.112, 1.298]], "La": [[3.171, 9.021, 0.843], [3.716, 4.238, 6.217], [7.581, 8.842, 2.921], [10.172, 4.472, 6.568], [5.97, 7.771, 6.174], [0.155, 9.965, 7.639], [1.863, 4.537, 0.711], [10.162, 1.658, 9.274], [1.086, 1.601, 6.742], [2.84, 10.15, 4.865], [4.103, 10.901, 8.199], [9.868, 5.854, 11.337], [6.556, 8.718, 10.344], [1.264, 0.46, 10.865], [9.654, 6.132, 3.112], [5.096, 2.92, 2.496], [0.398, 3.774, 3.848], [2.241, 0.946, 2.642], [11.64, 9.975, 2.148], [6.99, 5.11, 8.383], [10.561, 2.432, 0.742], [10.037, 9.917, 11.053], [7.099, 2.958, 11.507], [8.183, 10.635, 6.961]], "Lu": [[8.988, 2.051, 4.321], [4.561, 0.328, 11.846], [8.07, 11.803, 1.304], [0.914, 7.226, 4.354], [7.404, 0.036, 9.863], [9.422, 7.739, 8.398], [3.726, 6.37, 3.312], [6.096, 11.683, 4.446], [1.099, 7.64, 10.243], [6.708, 1.895, 6.748], [1.002, 4.24, 9.265], [4.15, 2.67, 9.413]], "O": [[2.448, 3.08, 7.961], [5.84, 6.647, 11.269], [6.802, 9.684, 5.103], [3.526, 2.135, 0.913], [3.13, 6.464, 5.561], [4.067, 8.987, 6.695], [1.535, 6.196, 8.366], [0.149, 0.301, 8.696], [1.05, 11.133, 3.713], [11.441, 3.199, 7.983], [5.024, 4.747, 4.072], [8.083, 1.342, 8.249], [5.405, 0.176, 6.543], [9.279, 1.407, 2.39], [11.259, 11.837, 0.287], [2.557, 8.332, 3.209], [7.907, 3.813, 6.587], [9.421, 5.651, 8.442], [4.063, 0.075, 3.755], [6.246, 1.29, 1.157], [7.679, 10.437, 11.435], [6.831, 4.244, 1.663], [5.254, 3.152, 7.648], [6.421, 10.37, 8.658], [2.621, 11.303, 0.862], [0.323, 2.625, 10.747], [0.808, 2.702, 1.871], [2.166, 8.964, 8.774], [7.279, 7.59, 8.044], [8.065, 6.858, 1.384], [11.158, 7.977, 3.224], [5.778, 1.374, 10.28], [4.353, 6.61, 8.519], [9.347, 10.023, 1.802], [9.906, 9.151, 6.822], [0.304, 5.668, 10.885], [8.054, 0.481, 5.406], [1.299, 8.463, 6.107], [9.159, 3.809, 10.821], [11.398, 5.67, 4.971], [2.92, 4.266, 10.418], [8.688, 1.166, 11.296], [8.943, 4.213, 4.225], [5.392, 7.585, 2.423], [11.219, 8.55, 9.36], [6.603, 2.522, 4.494], [10.936, 2.362, 5.289], [7.508, 6.575, 4.382], [2.928, 7.042, 11.337], [8.817, 7.902, 10.472], [4.724, 10.031, 11.283], [5.937, 5.474, 6.392], [9.366, 10.987, 9.131], [6.679, 10.813, 2.582], [3.341, 0.655, 9.88], [4.209, 5.21, 1.419], [10.654, 4.776, 1.535], [5.576, 4.273, 10.149], [2.128, 11.35, 6.753], [2.23, 2.804, 4.893], [1.754, 5.55, 2.984], [0.764, 8.989, 0.11]]}}, "run_times": ["melt and quench on the learned potential PET-MAD-S 1.6 (with VASP's single points, to correct its pressure), 6 runs (97 to 102 atoms): 6,726 to 17,999 s each on 4 vCPUs (AMD EPYC, Intel Xeon).", "r²SCAN+rVV10 relaxation in VASP, 6 runs (97 to 102 atoms): 2,692 to 8,545 s each on 16 vCPUs (AMD EPYC, Intel Xeon).", "r²SCAN response to a field in VASP, 3 runs (102 atoms): 5,298 to 7,174 s each on 16 vCPUs (AMD EPYC, Intel Xeon).", "r²SCAN response to a field in VASP (again, by damped steps, as the Born charges had missed their sum rule) (102 atoms): 8,637 s on 16 vCPUs (AMD EPYC).", "r²SCAN+rVV10 force constants in VASP, 3 runs (102 atoms): 1,873 to 5,562 s each on 16 vCPUs (AMD EPYC, Intel Xeon).", "r²SCAN+rVV10 elastic constants in VASP, 5 runs (102 atoms): 3,642 to 8,451 s each on 16 vCPUs (AMD EPYC, Intel Xeon).", "HSE06 levels in VASP, 3 runs (102 atoms): 869 to 1,122 s each on 16 vCPUs (AMD EPYC, Intel Xeon).", "r²SCAN optical spectrum in VASP, 3 runs (102 atoms): 2,520 to 3,374 s each on 16 vCPUs (AMD EPYC, Intel Xeon)."]}